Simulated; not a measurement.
{"formula": "Pd2SnSi", "space_group": "Pmc2_1", "property": "band gap", "method": {"name": "HSE06, without phonons or spin–orbit coupling", "program": "dft", "known_error": "In our tests HSE06 closed several narrow gaps, of up to 0.3 eV, and an optical one of 0.75 eV. A zero can also be false where the real crystal has a lower symmetry."}, "notes": ["The remaining notes are on the crystal's structure and ground state.", "r²SCAN puts grey tin, the reference for Sn, about 0.1 eV per atom too far below white tin, the metal (against the real difference in Mehl et al., arXiv:2010.07168). So a metal's formation energy can be about 0.1 eV too high for each Sn atom, as our fit to measured intermetallics also finds, with a wide scatter. That changes its energy above the hull only where elemental Sn is a competing phase."], "structure": {"cell": {"a": 3.669, "b": 6.487, "c": 5.821}, "sites": [["Pd", "2a", 0, 0.0459, 0], ["Pd", "2b", 0.5, 0.4088, 0.0144], ["Sn", "2a", 0, 0.3362, 0.6753], ["Si", "2b", 0.5, 0.1486, 0.3005]], "relaxed_in": "r²SCAN", "starting_structure": "a calculated one from the Open Quantum Materials Database"}, "values": {"band_gap_eV": 0.0, "band_gap_with_spin_orbit_eV": null}, "ground_state": {"method": "r²SCAN", "program": "dft", "energy_above_hull_meV_per_atom": 84, "band_gap_eV": 0.0, "band_gap_with_spin_orbit_eV": 0.0, "magnetic_order": "none"}, "notes_on_the_results": {"notes": ["HSE06 with spin–orbit coupling wasn't run, since so plain a metal would have no gap with it either."]}, "run_times": {"this_property": ["HSE06 single point with band energies (8 atoms, 108 k-points, bands at 7 k-points): 38 s on 16 vCPUs (Intel Xeon)."]}}